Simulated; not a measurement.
{"formula": "BiVO4", "space_group": "I4_1/amd", "property": "point defect", "of": {"defect": "Sn on Bi's site"}, "method": {"name": "r²SCAN supercell at one k-point, searched from several starting structures in PBEsol, relaxed in VASP, given its energies by single points in our DFT code, corrected for its size, and set against HSE06's band edges", "program": "VASP 6.6.1 for the supercells' structures, with our DFT code for their energies, our DFT code for the band edges and the permittivity, and pydefect 0.10.1 for the correction", "known_error": "Twenty donors' levels were 0.15 eV from measured ones on average, but the seven deeper than 0.1 eV were 0.4 off and the worst 1.4; formation energies were 0.5 eV off for Schottky and Frenkel pairs, nearly all in halides, and a like calculation of neutral oxygen vacancies was 0.8 eV off. All those tests but the oxygen vacancies' had VASP's energies for the supercells, and not our DFT code's. The cells weren't relaxed again in our DFT code, which would usually change the energies only slightly. A capture's relaxation and emission peak are more sensitive to that."}, "notes": ["Charges from +1 to −1 were calculated, in a supercell of 48 atoms whose images lie 9.7 Å apart. There, at one mean-value k-point, away from Γ, VASP relaxed nine defect structures with PBEsol, and then, with r²SCAN, the best at each charge that the defect held. A relaxation stops, often at its first step in the second functional, once it is predicted to gain under 4 meV more in the first or 8 meV in the second, and that gain is counted. One that runs out of steps may have up to 50 meV left. The size correction (after Kumagai and Oba) uses a static permittivity of 49 to 52 by axis.", "Only the nearest neighbours are listed, so longer bonds may be left out. In such a compound of Bi and V, HSE06's gap may be too wide as well as too narrow, and the levels' depths err with it. The edges' error also passes into the formation energies of charged states, and of those with a shallow or localised carrier.", "The remaining notes are on the crystal's structure and ground state.", "With spin–orbit coupling a gap in r²SCAN is usually too narrow, so it needn't be nearer the real one than the gap without."], "caution": "Some of these results are doubtful; see the notes after them.", "structure": {"origin_choice": 2, "cell": {"a": 7.303, "c": 6.441}, "sites": [["Bi", "4a", 0, 0.75, 0.125], ["V", "4b", 0, 0.25, 0.375], ["O", "16h", 0, 0.0689, 0.2059]], "relaxed_in": "r²SCAN", "starting_structure": "a measured one from the Crystallography Open Database"}, "values": {"host_band_gap_eV": 3.74, "stable_charges": [1, -1], "transition_levels": [{"charges": "+1/-1", "above_valence_band_eV": 2.29, "below_conduction_band_eV": 1.45}], "formation_energy_with_fermi_level_at_valence_band_top_eV": {"+1": -0.82, "0": 1.79, "-1": 3.76}, "formation_energy_with_fermi_level_in_mid_gap_eV": 1.05, "growth_for_these_energies": {"favours_the_defect": "most", "chemical_potentials_from_elements_at_0_K_eV": {"Sn": -1.71, "Bi": -0.92}, "in_equilibrium_with": ["solid SnO₂ from the Materials Project", "solid V₉O₁₇", "solid V₆O₁₃ from the Materials Project"]}, "capture_of_a_carrier": {"charge_before": -1, "captures": "hole", "zero_phonon_line_eV": 1.97, "relaxation_energy_eV": 0.76, "mean_phonon_energy_meV": 60, "huang_rhys_factor": 12.8, "classical_barrier_to_nonradiative_capture_eV": 0.47, "emission_peak_if_radiative_eV": 1.2, "emission_width_at_300_K_eV": 0.56}}, "ground_state": {"method": "r²SCAN", "program": "our DFT code", "energy_above_hull_meV_per_atom": 0, "magnetic_order": "none"}, "notes_on_the_results": {"notes": ["Aligned by the mean electrostatic potential, HSE06's valence-band top lies 0.46 eV below r²SCAN's, and its conduction-band bottom 0.42 eV above r²SCAN's, whose gap is 2.87 eV with the supercell's settings. These values leave out spin–orbit coupling, which narrows the ground state's gap by 0.20 eV. Unless it is said below, a deep level stays put while those edges move, so its depth changes by that edge's shift.", "The formation energies and levels are from single points in our DFT code with r²SCAN, at the same k-point, on the structures that VASP relaxed: the perfect cell's and the defect's at charges of +1, 0 and −1. The elements' energies are our DFT code's too, as the chemical potentials are. The structures, the spins, the orbitals that decide which states count and the relaxation that follows a capture are VASP's. So are r²SCAN's own gap and band edges above.", "The level (+1/−1) takes more than one electron at once (negative U), and there the charge 0 lies 0.32 eV higher.", "At a charge of −1, it has 8 O at 2.41 to 2.57 Å, where Bi had 8 O at 2.39 to 2.51 Å. At a charge of +1, it has 6 O at 2.09 to 2.20 Å, where Bi had 8 O at 2.39 to 2.51 Å (of which 2 O are now 2.88 to 2.99 Å away).", "At a charge of −1 the defect can capture a hole from the valence-band top, which frees 1.97 eV. The atoms then move, by 2.2 amu^½ Å in mass-weighted distance, and give 0.76 eV to phonons, so the emission peaks at 1.20 eV. Of that relaxation, 0.31 eV is the correction for the cell's size, mostly for the ions' polarisation beyond it. The motion and its forces are only those within the cell. By the forces that set off that motion, the phonons' mean energy is 60 meV, and so the Huang–Rhys factor is 13. That makes the band 0.50 eV wide at half its height in the cold, and 0.56 eV at 300 K. The two states' parabolas cross 0.47 eV up, which is the classical barrier to capture without light. Any error in HSE06's gap passes into these energies. This capture is at the level (0/−1), 1.97 eV above the valence-band top and 1.77 eV below the conduction-band bottom. That isn't among the levels above, since the state at a charge of 0 misses being stable by 0.32 eV where it comes nearest. In that state, with one unpaired electron and 36% of the atoms' spin on one Sn, it has 8 O at 2.27 to 2.50 Å, where Bi had 8 O at 2.39 to 2.51 Å. Stiff modes rule the phonons' mean energy, so the Huang–Rhys factor is a lower bound. In our tests in GaN, this method's emission peaks were 0.15 to 0.9 eV too low.", "O₂ is taken as no richer than at 1000 K and 1 bar, and all else is at 0 K. With the Fermi level less than 0.82 eV above the valence-band top its energy is below zero, so it would form until it had pushed the Fermi level back.", "Another form of this crystal is 1 meV per atom lower, so this one may be unstable to a distortion that this supercell can't hold.", "The remaining notes are on the crystal's structure and ground state.", "Without spin–orbit coupling, a wide gap in r²SCAN of an oxide of Bi is typically within about 10% of the measured edge of absorption."]}, "run_times": {"this_property": ["Our DFT code, r²SCAN single point, 5 runs: from 8 s (12 atoms, 4×4×4 k-mesh) to 81 s (48 atoms, 1 k-point, spin-polarised) on 4 vCPUs, summing to 3.1 min.", "Our DFT code, HSE06 single point with band energies (12 atoms, 4×4×4 k-mesh, bands at 3 k-points): 38 s on 16 vCPUs (AMD EPYC).", "Our DFT code, r²SCAN single point with band energies (12 atoms, 5×5×5 k-mesh, bands at 4 k-points): 7 s on 4 vCPUs (AMD EPYC).", "Our DFT code, r²SCAN DFPT Γ-point phonons, permittivity and Born charges with their ground state (12 atoms, 5×5×5 k-mesh, further k-points of its own for the field's response): 34 s on 16 vCPUs (AMD EPYC).", "pydefect, finite-size charge corrections, 9 runs: 1 to 3 s each on 4 vCPUs, summing to 18 s.", "Its runs, timed or not, include those on the perfect crystal, and any on an element, but not those behind its hull of competing phases."]}}